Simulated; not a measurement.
{"formula": "TaS3", "space_group": "P2_1/m", "property": "optical response and colour of a metal", "method": {"name": "r²SCAN+rVV10", "program": "dft", "known_error": "In our tests on 21 metals, its reflectance near 633 nm missed the measured one by 4 percentage points in the median, but by 19 to 28 in copper, TiN and AuAl₂, and in an earlier test by 38 in VN."}, "notes": ["The spectrum is that of independent particles, without local fields or spin–orbit coupling. The free electrons' damping isn't calculated, but taken as 0.1 eV. The transitions between bands are smeared by 0.1 eV, and their lifetimes, which would smooth peaks and dips, are left out.", "A reflectance is a flat surface's at normal incidence, and the colour is that of its mirror reflection in daylight. They and ε are means over polarisations. The film is free-standing and has that mean ε, and the sunlight is AM1.5G. The sphere is far smaller than the wavelength, and a value for a range is a mean over photon energy.", "The lowest plasmon is taken as the first energy at which ε₁ rises through zero with an ε₂ under 2, or under 5 if that zero is sharp. The strongest peak of energy loss can lie far higher."], "caution": "Some of these results are doubtful; see the notes after them.", "values": {"unscreened_plasma_energy_of_free_electrons_eV": 2.08, "least_unscreened_plasma_energy_over_polarisations_eV": 0.23, "polarisation_of_plasmon_and_onset": "in the direction in which the crystal conducts best", "lowest_plasmon_eV": 0.98, "interband_onset_eV": 0.98, "width_of_clear_window_above_plasmon_eV": 0.01, "reflectance_percent": {"450 nm": 34, "550 nm": 34, "633 nm": 30, "650 nm": 29}, "permittivity_at_633_nm": {"ε1": 12, "ε2": 2.7}, "interband_ε2": {"0.5 eV": 1.0, "0.75 eV": 2.4, "1 eV": 2.9, "1.25 eV": 3.5, "1.5 eV": 2.8, "2 eV": 2.7, "3 eV": 7.1, "5 eV": 11}, "colour_CIELAB": {"L*": 64, "a*": -3, "b*": -1, "C*": 3}, "sunlight_absorbed_by_an_opaque_piece_percent": 67, "daylight_through_a_10_nm_film_percent": 49, "width_of_hyperbolic_range_eV": 0.61, "absorption_of_a_small_sphere_in_water_um2_per_um3": {"400 to 700 nm": 5.3, "700 to 1350 nm": 3.9}, "mean_interband_ε2_from_800_to_2500_nm": 2.7}, "structure": {"cell": {"a": 9.56, "b": 3.349, "c": 14.738, "beta": 107.66}, "sites": [["Ta", "2e", 0.024, 0.25, 0.3815], ["Ta", "2e", 0.339, 0.25, 0.0409], ["Ta", "2e", 0.3947, 0.25, 0.7023], ["S", "2e", 0.1265, 0.25, 0.5642], ["S", "2e", 0.4051, 0.25, 0.2238], ["S", "2e", 0.4612, 0.25, 0.9062], ["S", "2e", 0.5845, 0.25, 0.4158], ["S", "2e", 0.7705, 0.25, 0.2536], ["S", "2e", 0.7718, 0.25, 0.5997], ["S", "2e", 0.8251, 0.25, 0.0693], ["S", "2e", 0.8398, 0.25, 0.9315], ["S", "2e", 0.9344, 0.25, 0.7343]], "relaxed_in": "r²SCAN+rVV10", "starting_structure": "a measured one from the Crystallography Open Database"}, "ground_state": {"method": "r²SCAN+rVV10", "program": "dft", "energy_above_hull_meV_per_atom": 0, "magnetic_order": "none"}, "notes_on_the_results": {"notes": ["The free electrons' plasma energy is 2.08 eV (3.5 along b, 0.6 along a and 0.2 perpendicular to the ab plane). The plasmon is given for light polarised in the direction in which the crystal conducts best. With the transitions between bands, the lowest plasmon lies at 0.98 eV, where that polarisation's ε₁ rises through zero and ε₂, with the free electrons' part, is 2.3. With such a loss a zero counts only if its width is under a fifth of its energy, and this one's is 0.13 eV, which depends on the assumed damping.", "Up to 8 eV, the mean ε₂ of the transitions between bands has a local peak of 12 at 4.8 eV. For light polarised in the direction in which the crystal conducts best, the ε₂ of the transitions between bands first reaches 1 at 0.98 eV. It stays under 1 from the plasmon up to 0.98 eV, which is a clear window of 0.01 eV, less than the transitions are smeared by.", "At 633 nm, by axis, ε is 6.8 + 2.9i along b, 10 + 2.2i at 11° from a and 17 + 3.1i at 28° from c. Depending on the polarisation, the reflectance runs from 22 to 38%, a contrast of 16 points.", "Between 0.5 and 5 eV, a small sphere of it in water absorbs with its most prominent peak at 0.89 eV, where its cross-section for each volume is 13 μm² per μm³ and ε is −3.2 + 2.6i for the polarisation that absorbs most. By 5 eV that cross-section has risen further, to 32. The sphere's plasmon needs ε₁ near −3.5 and a small ε₂.", "From 0.3 eV, the lowest energy that is looked at, to 0.91 eV the crystal is hyperbolic: ε₁ is negative for one polarisation and positive for another, and in both larger in size than ε₂. The loss matters least at 0.53 eV, where ε is −31 + 8.8i along b and 9.5 + 0.80i at 30° from a. Its upper end is set by the negative ε₁, where ε is −2.1 + 2.4i along b.", "Local fields would change ε most for light polarised perpendicular to its layers. Its free electrons move almost only along one direction. Such a metal often opens a gap by a Peierls distortion, which needs a larger cell or less symmetry than the relaxation allows."]}, "run_times": {"this_property": ["r²SCAN+rVV10 single point with independent-particle optics (24 atoms, 160 k-points, 160 empty bands): 3.0 h on 16 vCPUs (AMD EPYC)."]}}